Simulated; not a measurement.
{"material": "amorphous SiO₂/largely crystalline HfO₂ with an oxide layer of 50% Dy and 50% Gd", "family": "dipole layers between amorphous silica and largely crystalline hafnia", "design": {"dopant": "Dy", "codopant": "Gd", "share": 50}, "added_cations_1e14_per_cm2": {"Dy": 3.63, "Gd": 3.63}, "method": "Learned potentials made this structure. NEP89 quenched the two films, and PET-MAD relaxed them, and then, with every mass set to 25 u, melted the middle of the stack at 5000 K, held it at 3200 K for 4.5 ps, cooled it to 1400 K in 9 ps and then to 100 K, and relaxed it. r²SCAN in VASP at 420 eV (PAW, Γ point, dipole correction) then relaxed it for up to 12 steps, towards 0.12 eV/Å. Atoms tagged 0 stayed where the potentials put them, and those tagged 2 moved as one body. A threshold shift is the vacuum step of a blank, which is the same stack with a layer of HfO₂, less this stack's. The learned potential is poor for open 4f shells, so it melted Y in place of Dy, and only the DFT relaxation tells the two apart. There Dy is trivalent, with its 4f electrons held in the core, so their levels are left out of the gap. The learned potential is poor for open 4f shells, so it melted Y in place of Gd, and only the DFT relaxation tells the two apart. There Gd is trivalent, with its 4f electrons held in the core, so their levels are left out of the gap. Our DFT code has no PAW file of Eu, Gd or Yb with 4f in the core, so VASP calculated these cells. The undoped ones are our DFT code's.", "check_against_measurements": "This method missed its check: for six elements, differences between mean shifts were 0.32 V off, where 0.25 was allowed and predicting no change gives 0.44. That supports a large change's direction, and not its size. The other quantities are unchecked. Measured with Dy alone, in other stacks: about −0.25 V from a 1 nm cap, of which an unknown share reached the interface (Van Elshocht et al., Journal of Vacuum Science and Technology B 27, 209, 2009). Measured with Gd alone, in other stacks: about −0.35 V from a cap of unknown dose, though +0.11 V without the gate's silicon overlayer (Caraveo-Frescas et al., Applied Physics Letters, 2012).", "limits": "There is no silicon channel, gate metal or fixed charge, and the layer was put at the interface by hand. The potentials have no explicit long-range electrostatics. PET-MAD's energies favour large dipoles more than r²SCAN's do, so it probably exaggerates differences between layers. The slab's free faces can set its gap. The melt's height is fixed by an assumed volume for each oxide, which the added thickness mostly repeats.", "note": "This is one small glass. Its step scatters from glass to glass by 0.6 to 1.2 V, depending on the layer, so only the mean of many is a prediction. A state's shares are of its weight inside VASP's PAW spheres, and another division would give other shares.", "caution": "Some of these results are doubtful; see the notes after them.", "zero_of_the_shifts": "The blank only adds HfO₂ to HfO₂, which should shift nothing, yet its vacuum step lies 0.26 ± 0.05 V from that of the stack with no layer, for an unknown cause. So the zero of these shifts is unsure by about that much, and those from the blank were mostly more negative than the measured ones.", "threshold_shift_of_all_cells_V": {"mean": -0.397, "standard_error": 0.07, "cells": 128, "mean_from_the_stack_with_no_layer": -0.133}, "r2SCAN": {"vacuum_step_hafnia_less_silica_eV": -1.432, "slab_gap_eV": 4.39, "highest_filled_state_shares": {"Si": 0.0, "O": 0.92, "Hf": 0.07, "Dy": 0.01, "Gd": 0.0}, "lowest_empty_state_shares": {"Si": 0.0, "O": 0.14, "Hf": 0.84, "Dy": 0.01, "Gd": 0.01}, "threshold_shift_V": -0.363, "largest_force_left_eV_per_angstrom": 0.259, "dopants": {"Dy": {"effective_coordination_number": 5.1, "oxygen_bond_angstrom": 2.255, "share_of_its_oxygens_on_Si": 0.32, "share_of_its_oxygens_on_Hf": 0.74}, "Gd": {"effective_coordination_number": 5.17, "oxygen_bond_angstrom": 2.26, "share_of_its_oxygens_on_Si": 0.35, "share_of_its_oxygens_on_Hf": 0.65}}, "Si_O_Si_bridges": 43, "oxygens_on_one_Si": 10, "O_O_bonds": 0}, "structure_from_the_learned_potentials": {"cell_angstrom": [10.5, 10.5, 29.0], "elements": "Si O O Si O O Si O O O O O O O O O O O Si Si O Si O O O O Si Si O O Si O O Si Si O Si O Si Si O O O O Si Si O O O O O O O Si Si O O O Si Si Si O O Si O O O Si O O O Si O O O O Hf O O O O Hf O O O O Hf O O O O O O Hf O Hf O O Hf O O O O Hf Hf Hf Hf Hf O Hf Hf Hf Hf O Hf Hf Hf O Hf O O O O Hf O Hf O O O O O O O O O O Hf O O Hf O Hf O O Dy O O Dy Gd Gd O O Dy Gd O O O O O O Gd O O Dy", "tags": "00100110100011011001000010011011101100100111100001101101110010010111010111121121111211222212122221221222112121112122112211122111221212221122211211111111111111111111", "positions_angstrom": [[9.808, 4.388, 5.9], [6.827, 3.411, 7.694], [9.466, 7.067, 11.862], [0.954, 9.727, 6.348], [6.502, 7.398, 5.352], [4.745, 7.125, 9.936], [2.998, 4.49, 9.129], [2.878, 5.903, 8.256], [8.394, 7.719, 9.676], [0.759, 0.532, 5.362], [5.803, 4.938, 5.904], [9.678, 7.114, 7.356], [6.728, 4.765, 14.442], [5.952, 3.216, 12.524], [9.866, 4.404, 7.515], [2.683, 8.218, 8.725], [10.322, 1.36, 11.804], [4.779, 7.23, 7.189], [6.358, 0.833, 6.336], [9.002, 0.779, 11.066], [8.28, 4.0, 5.506], [10.03, 7.358, 5.792], [0.396, 3.266, 5.408], [7.738, 0.859, 7.234], [6.552, 3.945, 10.14], [0.888, 8.255, 5.666], [6.811, 3.658, 6.098], [9.351, 8.344, 10.823], [4.636, 9.638, 10.247], [4.859, 0.7, 7.052], [0.21, 4.879, 8.919], [3.246, 4.543, 10.715], [4.556, 8.463, 12.55], [3.263, 0.778, 7.486], [5.778, 3.16, 8.94], [1.501, 3.894, 8.862], [3.914, 7.117, 8.532], [10.159, 9.804, 7.37], [7.22, 3.389, 11.504], [6.037, 6.415, 6.547], [4.265, 3.652, 8.513], [0.801, 8.434, 16.726], [5.543, 1.67, 9.646], [0.741, 6.414, 9.35], [4.186, 8.244, 11.024], [0.844, 1.93, 6.212], [7.196, 6.24, 7.706], [6.655, 10.052, 5.355], [10.175, 5.834, 5.226], [3.746, 1.128, 11.677], [0.034, 5.317, 13.146], [2.39, 1.992, 6.776], [0.306, 8.753, 10.213], [4.31, 0.717, 10.193], [7.415, 8.677, 5.749], [8.768, 9.698, 11.534], [9.895, 4.689, 10.348], [3.143, 0.936, 9.086], [9.21, 0.554, 7.881], [8.287, 7.394, 8.124], [0.398, 1.738, 13.279], [6.299, 2.237, 5.491], [8.869, 8.301, 5.104], [1.546, 7.77, 9.804], [10.222, 1.77, 7.412], [2.394, 3.154, 16.641], [7.872, 1.898, 11.39], [6.015, 3.354, 14.212], [7.6, 8.695, 7.391], [9.106, 0.618, 9.474], [2.43, 9.941, 7.016], [9.564, 5.363, 11.824], [9.835, 0.317, 20.182], [9.596, 7.73, 19.014], [6.237, 10.388, 20.171], [6.271, 8.899, 23.884], [7.964, 0.998, 19.722], [5.03, 0.479, 17.904], [2.772, 8.901, 23.886], [9.868, 2.346, 14.383], [6.394, 7.886, 19.682], [9.219, 8.74, 17.122], [9.698, 5.317, 20.226], [4.517, 6.496, 21.882], [9.662, 10.435, 16.046], [2.343, 7.763, 19.129], [4.515, 2.498, 23.458], [9.769, 6.46, 23.843], [1.019, 9.22, 22.073], [2.769, 3.646, 23.896], [6.602, 1.944, 14.806], [6.266, 1.205, 23.829], [2.898, 10.484, 20.24], [2.769, 10.336, 22.352], [1.011, 1.25, 21.873], [6.271, 10.336, 22.356], [4.515, 1.245, 21.872], [6.704, 3.588, 16.758], [9.77, 10.34, 22.359], [9.771, 8.903, 23.891], [7.954, 5.375, 18.261], [4.52, 9.218, 22.067], [8.019, 1.249, 21.877], [4.521, 7.752, 23.462], [1.231, 10.223, 15.921], [6.438, 3.811, 18.688], [1.016, 2.498, 23.463], [9.796, 4.22, 18.419], [6.264, 3.647, 23.886], [0.93, 6.669, 19.78], [7.948, 6.689, 19.793], [0.404, 7.051, 14.32], [8.022, 7.752, 23.463], [3.825, 5.522, 17.937], [6.267, 5.086, 22.362], [2.768, 5.087, 22.368], [4.54, 1.33, 19.727], [9.309, 7.229, 15.482], [1.02, 7.754, 23.468], [9.767, 1.207, 23.833], [2.812, 2.437, 19.909], [8.396, 2.654, 18.56], [6.258, 5.294, 20.165], [9.769, 5.09, 22.369], [8.022, 6.498, 21.881], [6.086, 9.214, 18.178], [7.958, 10.303, 18.048], [1.088, 0.431, 13.892], [8.02, 3.972, 22.076], [8.023, 9.221, 22.07], [2.569, 5.312, 20.259], [2.769, 6.459, 23.839], [4.546, 8.126, 17.647], [2.765, 1.205, 23.824], [1.018, 3.973, 22.081], [6.272, 6.456, 23.833], [1.261, 1.057, 19.624], [1.451, 0.514, 17.718], [4.514, 3.969, 22.071], [8.017, 2.5, 23.463], [9.766, 3.649, 23.895], [2.635, 3.956, 18.544], [0.983, 5.464, 18.125], [1.015, 6.501, 21.885], [3.099, 9.908, 13.333], [3.253, 0.162, 15.371], [9.533, 4.108, 16.389], [2.679, 7.158, 16.988], [7.705, 5.687, 16.057], [0.958, 3.893, 15.178], [4.56, 3.024, 18.342], [1.64, 5.946, 15.306], [8.384, 2.018, 16.073], [4.37, 6.81, 19.634], [8.205, 4.524, 12.12], [7.357, 7.947, 17.044], [4.388, 3.287, 14.452], [1.586, 2.878, 13.213], [1.667, 8.538, 14.245], [2.527, 7.909, 11.144], [3.567, 3.223, 12.335], [6.355, 2.356, 20.032], [0.639, 2.918, 18.92], [4.276, 1.93, 16.295]]}, "structure_after_r2SCAN": {"cell_angstrom": [10.5, 10.5, 29.0], "elements": "Si O O Si O O Si O O O O O O O O O O O Si Si O Si O O O O Si Si O O Si O O Si Si O Si O Si Si O O O O Si Si O O O O O O O Si Si O O O Si Si Si O O Si O O O Si O O O Si O O O O Hf O O O O Hf O O O O Hf O O O O O O Hf O Hf O O Hf O O O O Hf Hf Hf Hf Hf O Hf Hf Hf Hf O Hf Hf Hf O Hf O O O O Hf O Hf O O O O O O O O O O Hf O O Hf O Hf O O Dy O O Dy Gd Gd O O Dy Gd O O O O O O Gd O O Dy", "tags": "00100110100011011001000010011011101100100111100001101101110010010111010111121121111211222212122221221222112121112122112211122111221212221122211211111111111111111111", "positions_angstrom": [[9.808, 4.388, 5.9], [6.827, 3.411, 7.694], [9.379, 6.963, 11.863], [0.954, 9.727, 6.348], [6.502, 7.398, 5.352], [4.781, 7.063, 9.905], [2.994, 4.483, 9.139], [2.878, 5.903, 8.256], [8.397, 7.692, 9.672], [0.759, 0.532, 5.362], [5.803, 4.938, 5.904], [9.678, 7.114, 7.356], [6.584, 4.146, 14.639], [5.889, 3.051, 12.456], [9.866, 4.404, 7.515], [2.673, 8.208, 8.753], [10.337, 1.178, 11.734], [4.779, 7.23, 7.189], [6.358, 0.833, 6.336], [8.958, 0.686, 11.05], [8.28, 4.0, 5.506], [10.03, 7.358, 5.792], [0.396, 3.266, 5.408], [7.738, 0.859, 7.234], [6.542, 3.92, 10.134], [0.888, 8.255, 5.666], [6.811, 3.658, 6.098], [9.312, 8.273, 10.873], [4.723, 9.581, 10.205], [4.859, 0.7, 7.052], [0.197, 4.865, 8.918], [3.222, 4.489, 10.73], [4.689, 8.321, 12.515], [3.263, 0.778, 7.486], [5.77, 3.144, 8.935], [1.495, 3.892, 8.854], [3.914, 7.117, 8.532], [10.159, 9.804, 7.37], [7.18, 3.315, 11.489], [6.037, 6.415, 6.547], [4.265, 3.652, 8.513], [0.732, 7.77, 16.486], [5.533, 1.648, 9.633], [0.755, 6.387, 9.403], [4.286, 8.191, 10.993], [0.844, 1.93, 6.212], [7.196, 6.24, 7.706], [6.655, 10.052, 5.355], [10.175, 5.834, 5.226], [3.717, 0.983, 11.651], [0.049, 5.126, 13.011], [2.39, 1.992, 6.776], [0.297, 8.687, 10.323], [4.333, 0.65, 10.176], [7.415, 8.677, 5.749], [8.68, 9.624, 11.54], [9.799, 4.651, 10.282], [3.151, 0.885, 9.085], [9.21, 0.554, 7.881], [8.287, 7.394, 8.124], [0.4, 1.355, 13.239], [6.299, 2.237, 5.491], [8.869, 8.301, 5.104], [1.554, 7.752, 9.859], [10.222, 1.77, 7.412], [2.288, 2.44, 16.624], [7.888, 1.858, 11.356], [6.012, 2.747, 14.11], [7.6, 8.695, 7.391], [9.071, 0.53, 9.461], [2.43, 9.941, 7.016], [9.499, 5.277, 11.779], [9.676, -0.517, 20.114], [9.459, 6.873, 18.881], [6.11, 9.557, 20.09], [6.113, 8.024, 23.796], [7.822, 0.214, 19.674], [4.872, -0.291, 17.875], [2.615, 8.027, 23.798], [9.851, 1.864, 14.357], [6.323, 7.074, 19.554], [9.154, 8.112, 17.034], [9.536, 4.502, 20.144], [4.36, 5.621, 21.793], [9.573, 9.783, 15.926], [2.165, 6.962, 19.059], [4.358, 1.623, 23.369], [9.612, 5.585, 23.754], [0.862, 8.346, 21.984], [2.612, 2.772, 23.807], [6.869, 1.396, 14.314], [6.109, 0.33, 23.74], [2.729, 9.663, 20.163], [2.612, 9.461, 22.264], [0.854, 0.375, 21.784], [6.114, 9.462, 22.267], [4.358, 0.371, 21.784], [6.387, 2.244, 16.744], [9.613, 9.465, 22.27], [9.613, 8.029, 23.802], [7.72, 4.548, 18.143], [4.363, 8.344, 21.978], [7.862, 0.374, 21.788], [4.364, 6.877, 23.374], [1.17, 9.637, 15.777], [6.311, 2.923, 18.608], [0.859, 1.623, 23.374], [9.625, 3.408, 18.376], [6.107, 2.772, 23.797], [0.763, 5.849, 19.689], [7.794, 5.826, 19.716], [0.461, 6.649, 14.353], [7.865, 6.878, 23.375], [3.642, 4.768, 17.857], [6.11, 4.212, 22.273], [2.61, 4.213, 22.28], [4.352, 0.525, 19.678], [9.258, 6.69, 15.389], [0.862, 6.879, 23.379], [9.61, 0.333, 23.745], [2.619, 1.61, 19.855], [8.26, 1.902, 18.604], [6.139, 4.453, 20.101], [9.612, 4.215, 22.281], [7.865, 5.623, 21.792], [6.002, 8.494, 18.132], [7.865, 9.569, 17.99], [1.028, -0.024, 13.767], [7.863, 3.097, 21.987], [7.866, 8.346, 21.982], [2.401, 4.498, 20.185], [2.612, 5.584, 23.75], [4.476, 7.384, 17.615], [2.608, 0.33, 23.735], [0.861, 3.099, 21.992], [6.115, 5.582, 23.745], [1.092, 0.247, 19.559], [1.276, -0.302, 17.671], [4.357, 3.094, 21.982], [7.86, 1.626, 23.374], [9.609, 2.774, 23.806], [2.464, 3.179, 18.534], [0.812, 4.653, 18.035], [0.858, 5.626, 21.796], [3.084, 9.602, 13.269], [3.148, -0.364, 15.346], [9.344, 3.422, 16.377], [2.624, 6.504, 16.946], [7.724, 5.221, 15.996], [0.869, 3.387, 15.299], [4.377, 2.303, 18.412], [1.68, 5.418, 15.194], [8.304, 1.298, 15.87], [4.256, 6.025, 19.569], [8.132, 4.465, 12.139], [7.29, 7.325, 16.928], [4.415, 2.534, 14.41], [1.578, 2.499, 13.288], [1.717, 8.12, 14.157], [2.598, 7.935, 11.161], [3.493, 3.052, 12.337], [6.19, 1.524, 19.981], [0.482, 2.109, 18.83], [4.214, 1.332, 16.33]]}, "notes_on_the_results": {"known_limit": "Where our DFT code holds a lanthanide's 4f shell in the core, it uses pslibrary's PAW files with an added f projector. That projector was set by agreement with VASP, so a repeat in VASP isn't wholly independent. "}, "run_times": ["melt and quench of 2 cells with the learned potential PET-MAD, 64 runs (164 atoms): 2,118 to 5,476 s each on 4 vCPUs (AMD EPYC, Intel Xeon).", "r²SCAN relaxation in VASP, 128 runs (164 atoms): 1,031 to 5,583 s each on 16 vCPUs (AMD EPYC, Intel Xeon).", "HSE06 single point in VASP, 4 runs (164 atoms): 1,487 to 2,239 s each on 16 vCPUs (AMD EPYC)."]}